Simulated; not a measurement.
{"formula": "NaBiGeS3", "space_group": "P2_1/m", "property": "refractive index and optical absorption", "method": {"name": "r²SCAN+rVV10 by independent particles, moved to HSE06's gap, without excitons, local fields, phonons or spin–orbit coupling", "program": "dft", "known_error": "In our tests on 54 crystals with direct gaps over 1.2 eV, it missed the refractive index measured below the gap by 3% on average, while Abbe numbers were about a quarter too high, and absorption near the edge was often only half the measured."}, "notes": ["Local fields would lower the index and the absorption most for light polarised perpendicular to its layers. In our tests on four layered semiconductors, that index less the one within the layers was 0.2 to 0.6 too high, so a large birefringence may be half the real one, and a small one many times too small or of the wrong sign. If p, d or f levels of Bi form a band edge, spin–orbit coupling mixes them, which can brighten a weak or forbidden transition, though not one that parity forbids, and can shrink the spread between polarisations.", "The onsets share the error of HSE06's gap. In our tests on 56 compounds of Tl, Pb or Bi, HSE06 without spin–orbit coupling missed the measured gap by 0.5 eV on average, and was usually too wide.", "Coordinates of k are in the reciprocal axes of the conventional cell.", "The remaining notes are on the crystal's structure and ground state.", "Without spin–orbit coupling, the gap in r²SCAN+rVV10 of a compound of Pb, Bi or Po can be far wider than the real one, as it is in PbTe and Bi₂Te₃.", "With spin–orbit coupling a gap in r²SCAN+rVV10 is usually too narrow, so it needn't be nearer the real one than the gap without."], "caution": "Some of these results are doubtful; see the notes after them.", "structure": {"cell": {"a": 7.192, "b": 3.848, "c": 11.373, "beta": 105.83}, "sites": [["Na", "2e", 0.223, 0.25, 0.2566], ["Bi", "2e", 0.6434, 0.25, 0.153], ["Ge", "2e", 0.1489, 0.25, 0.5606], ["S", "2e", 0.0593, 0.25, 0.7424], ["S", "2e", 0.622, 0.25, 0.3906], ["S", "2e", 0.6386, 0.25, 0.8952]], "relaxed_in": "r²SCAN+rVV10", "starting_structure": "a calculated one from the Alexandria database"}, "values": {"refractive_index_at_long_wavelengths": 2.9, "electronic_permittivity": 8.41, "refractive_index_at_589_nm": 3.42, "refractive_index_at_589_nm_by_polarisation": {"at 19° from a": 2.86, "at 35° from c": 3.08, "along b": 4.2}, "birefringence_at_long_wavelengths": 0.532, "birefringence_at_589_nm": 1.349, "abbe_number": null, "onset_of_direct_absorption_at_1_per_μm_eV": 1.88, "onset_above_band_gap_eV": 0.29, "onset_of_direct_absorption_at_10_per_μm_eV": 2.06, "direct_absorption_at_589_nm_per_μm": 11, "efficiency_of_an_ideal_solar_cell_0.5_μm_thick_by_direct_absorption_percent": 20.5}, "ground_state": {"method": "r²SCAN+rVV10", "program": "dft", "energy_above_hull_meV_per_atom": 82, "magnetic_order": "none"}, "notes_on_the_results": {"notes": ["Every transition is moved up by 0.36 eV, which makes the least direct gap 1.88 eV, as in HSE06. The band gap in HSE06 is 1.59 eV, and without phonons nothing is absorbed between the two.", "The transition across r²SCAN+rVV10's least direct gap, at a point near k = (0.03, 0, −0.15), is weak: its Kane energy 2|p|²/m is 0.70 eV, as a mean over polarisations. The first transition at that point whose mean Kane energy is 1 eV or more lies 1.32 eV higher.", "Some polarisation reaches 1 per μm at 1.88 eV, and at 2.25 eV all of them do, a spread of 0.38 eV. The first polarisation lies at 53° from a and the last at 29° from c, 82° apart.", "Up to 9 eV, the mean ε₂, smoothed by 0.1 eV, has a peak of 15 at 4.5 eV.", "Light of 589 nm lies above the direct gap, so the index there is the real part of a complex one, which we haven't tested and which can change fast with the wavelength. The mean index doesn't rise from 656 nm to 486, where it is 3.54 and 3.37, so it has no Abbe number.", "Sunlight (AM1.5G) offers 25.9 mA/cm² above the band gap of 1.59 eV, of which a film 500 nm thick on a mirror, with no reflection at its front, absorbs 17.4 by direct transitions. With only the radiative loss of a perfect absorber with that gap, a film's efficiency would be 20.5%.", "Spin–orbit coupling, which is left out, narrows the least direct gap by 0.31 eV, and may move the onsets by as much. A solar cell's efficiency could be far from this one."]}, "run_times": {"this_property": ["HSE06 single point with band energies (12 atoms, 48 k-points, bands at 5 k-points): 25 s on 16 vCPUs (Intel Xeon).", "r²SCAN+rVV10 single point with independent-particle optics (12 atoms, 60 k-points, 30-point k-mesh for the optics, 112 bands, k·p interpolation between the k-points): 70 s on 4 vCPUs (Intel Xeon).", "r²SCAN+rVV10 single point with independent-particle optics (12 atoms, 60 k-points, 1 k-point for the optics, 22 empty bands): 55 s on 4 vCPUs (Intel Xeon).", "Together these used 15 vCPU-minutes."]}}